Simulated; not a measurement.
{"formula": "Hf3Mn2Zn", "space_group": "P4/mmm", "property": "electric field gradients and quadrupole couplings", "method": {"name": "r²SCAN", "program": "dft", "known_error": "In our tests on 74 crystals, none a known magnet or with a U, 83 quadrupole couplings lay typically 10% from the measured ones, but small ones can be far off, and in four salts with nearly degenerate d orbitals Fe's Mössbauer splittings were mostly 1.6 to 3 times too large."}, "notes": ["The gradients are for atoms at rest. Vzz is the tensor's principal value of largest size. A coupling is the size of eQVzz/h, for the isotope's tabulated quadrupole moment Q (Stone, IAEA, INDC(NDS)-0833, 2021). A site's number counts its element's sites in the structure's order.", "Spin–orbit coupling is left out, which can move the gradients at and beside Hf. In our tests it moved some heavy elements' by next to nothing, and Bi's in Bi₂Se₃ by over half.", "The gradients are those of the magnetic state, whose order, uneven filling of the orbitals or slight distortion can give a site a gradient or an asymmetry that the structure's symmetry forbids. Where it makes a site's atoms differ, the largest is given. An NQR line leaves out the hyperfine field of that order, which would split it.", "The remaining notes are on the crystal's structure and ground state.", "r²SCAN can give a metal moments that are too large, or that the real one lacks, and can choose the wrong order.", "r²SCAN's large moments on Mn made several metals' volumes over 5% too large in our tests."], "caution": "Some of these results are doubtful; see the notes after them.", "structure": {"cell": {"a": 3.289, "c": 9.779}, "sites": [["Hf", "1a", 0, 0, 0], ["Hf", "2g", 0, 0, 0.3292], ["Mn", "2h", 0.5, 0.5, 0.1656], ["Zn", "1d", 0.5, 0.5, 0.5]], "relaxed_in": "r²SCAN", "starting_structure": "a calculated one from the Alexandria database"}, "values": {"sites": {"Hf1": {"Vzz_1e21_V_per_m2": 0.34, "asymmetry": 0.0, "isotope": "177Hf", "quadrupole_coupling_size_MHz": 27.8, "highest_NQR_line_MHz": 5.95}, "Hf2": {"Vzz_1e21_V_per_m2": 1.87, "asymmetry": 0.0, "isotope": "177Hf", "quadrupole_coupling_size_MHz": 153, "highest_NQR_line_MHz": 32.7}, "Mn": {"Vzz_1e21_V_per_m2": 0.32, "asymmetry": 0.0, "Vzz_axis": "along c", "isotope": "55Mn", "quadrupole_coupling_size_MHz": 2.57, "highest_NQR_line_MHz": 0.772}, "Zn": {"Vzz_1e21_V_per_m2": 0.36, "asymmetry": 0.0, "isotope": "67Zn", "quadrupole_coupling_size_MHz": 1.06, "highest_NQR_line_MHz": 0.318}}}, "ground_state": {"method": "r²SCAN", "program": "dft", "energy_above_hull_meV_per_atom": 104, "magnetic_order": "ferrimagnetic", "kind_of_order_is_decided_in_this_method": false}, "notes_on_the_results": {"notes": ["By Löwdin's projections, Mn's d orbitals hold 5.75 electrons, and dxy + dx²−y² − (dxz + dyz)/2 − dz² is −0.02, with z along the axis of Vzz. These counts move charge from anions to cations, so they compare only between sites with like neighbours, and to about 0.03 electron. A positive imbalance makes Vzz more positive, but uneven p orbitals, which aren't counted, often outweigh it.", "At Hf1, Hf2 and Zn, a coarser mesh of k-points may change the gradient by up to a quarter, or by 0.04 × 10²¹ V/m² where it is small.", "The remaining notes are on the crystal's structure and ground state.", "The magnetic order is undecided, since the lowest states are too close to rank with confidence."]}, "run_times": {"this_property": ["r²SCAN single point with electric field gradients, 2 runs (6 atoms, spin-polarised): 54 s (1,800 k-points) and 76 s (3,888 k-points) on 16 vCPUs (AMD EPYC).", "r²SCAN single point (6 atoms, 864 k-points, spin-polarised): 62 s on 4 vCPUs (AMD EPYC).", "Together these used 39 vCPU-minutes."]}}